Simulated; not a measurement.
{"formula": "MgBeO2", "space_group": "Pna2_1", "property": "point defect", "of": {"defect": "Be vacancy"}, "method": {"name": "r²SCAN supercell at one k-point, searched from several starting structures in PBEsol, corrected for its size, and set against HSE06's band edges", "program": "VASP 6.6.1, with our DFT code for the band edges and the permittivity, and pydefect 0.10.1 for the correction"}, "notes": ["Charges from +4 to −2 were calculated, in a supercell of 128 atoms whose images lie 11.1 Å apart. There, at one mean-value k-point, away from Γ, VASP relaxed 48 defect structures with PBEsol, and then, with r²SCAN, the best at each charge that the defect held. A relaxation stops, often at its first step in the second functional, once it is predicted to gain under 4 meV more in the first or 8 meV in the second, and that gain is counted. One that runs out of steps may have up to 50 meV left. The size correction (after Kumagai and Oba) uses a static permittivity of 6.5 to 7.8 by axis.", "Each charge's spin was chosen at a k-point that splits degenerate levels, and in PBEsol unless another came close there, so a higher one may be the true one. Only the nearest neighbours are listed, so longer bonds may be left out.", "The remaining notes are on the crystal's structure and ground state.", "The gap in r²SCAN is typically 20 to 30% too narrow, by our tests."], "caution": "Some of these results are doubtful; see the notes after them.", "values": {"stable_charges": null, "transition_levels": null, "formation_energy_with_fermi_level_at_valence_band_top_eV": null, "formation_energy_with_fermi_level_in_mid_gap_eV": null}, "structure": {"cell": {"a": 5.135, "b": 6.017, "c": 4.679}, "sites": [["Mg", "4a", 0.099, 0.1213, 0], ["Be", "4a", 0.0703, 0.6247, 0.0152], ["O", "4a", 0.0468, 0.5982, 0.3634], ["O", "4a", 0.1083, 0.1504, 0.4261]], "relaxed_in": "r²SCAN", "starting_structure": "a calculated one from the Alexandria database"}, "ground_state": {"method": "r²SCAN", "program": "our DFT code", "energy_above_hull_meV_per_atom": 103, "magnetic_order": "none"}, "notes_on_the_results": {"notes": ["The band edges are HSE06's, by our DFT code, 6.6 eV apart. Aligned by the mean electrostatic potential, HSE06's valence-band top lies 0.84 eV below r²SCAN's, and its conduction-band bottom 0.15 eV above r²SCAN's, whose gap is 5.56 eV with the supercell's settings. Unless it is said below, a deep level stays put while those edges move, so its depth changes by that edge's shift.", "The defect's levels aren't settled, since at a charge of 0 a run didn't finish or didn't settle.", "The study goes on without counting those runs of the defect, so none of the numbers below is settled. As the Fermi level rises through the gap, the defect's charge goes from +3 to +2, then +1, then 0, then −1, then −2. (+3/+2) lies 0.12 eV above the valence-band top and 6.43 eV below the conduction-band bottom. (+2/+1) lies 0.67 eV above the valence-band top and 5.89 eV below the conduction-band bottom. (+1/0) lies 1.16 eV above the valence-band top and 5.39 eV below the conduction-band bottom. (0/−1) lies 1.85 eV above the valence-band top and 4.70 eV below the conduction-band bottom. (−1/−2) lies 2.70 eV above the valence-band top and 3.85 eV below the conduction-band bottom.", "At a charge of −2, its 4 nearest O (at first 1.63 to 1.71 Å away) move about 0.25 Å outwards. At a charge of −1, with one unpaired electron and 58% of the atoms' spin on one O, its 4 nearest O (at first 1.63 to 1.71 Å away) move about 0.2 Å outwards. At a charge of 0, its 4 nearest O (at first 1.63 to 1.71 Å away) move by up to 0.3 Å outwards and 0.4 Å inwards, and two O have formed a bond of 1.51 Å. At a charge of +1, with one unpaired electron and 73% of the atoms' spin on two O, its 4 nearest O (at first 1.63 to 1.71 Å away) move by up to 0.4 Å outwards and 0.5 Å inwards, and two O have formed a bond of 1.51 Å. At a charge of +2, with two unpaired electrons and 68% of the atoms' spin on two O, one O atom nearby moves 1.0 Å towards the site, and then has 1 O at 1.50 Å.", "Formation energy, not settled: 2.33 eV with the Fermi level in mid-gap (2.39 eV at the valence-band top and −4.23 eV at the conduction-band bottom), under the conditions of growth that favour the defect most, with a chemical potential, counted from the element at 0 K, of −4.86 eV for Be, in equilibrium with O₂ gas at 1000 K and 1 bar and solid BeO from the Materials Project. Under the conditions that favour it least, it costs 4.85 eV more. Where the energy is below zero, the defect would form until it had moved the Fermi level. These energies put the crystal 103 meV per atom above its competing phases of other formulas, so it is taken as level with them, which narrows the chemical potentials' range or fixes them.", "At a charge of −1 the defect can capture an electron from the conduction-band bottom, which frees 3.85 eV. Its luminescence isn't settled, since its levels aren't, so these numbers are only for information. The atoms then move, by 1.7 amu^½ Å in mass-weighted distance, and give 1.10 eV to phonons, so the emission peaks at 2.76 eV. Of that relaxation, 0.42 eV is the correction for the cell's size, mostly for the ions' polarisation beyond it. The motion and its forces are only those within the cell. By the forces that set off that motion, the phonons' mean energy is 87 meV, and so the Huang–Rhys factor is 13. That makes the band 0.73 eV wide at half its height in the cold, and 0.75 eV at 300 K. The two states' parabolas cross 1.7 eV up, which is the classical barrier to capture without light. Any error in HSE06's gap passes into these energies.", "At a charge of 0 at least one starting structure didn't settle, or rearranged the whole cell, and is left out. At a charge of 0 or above, the vacancy's holes can bond the anions around it in many ways. So further starting structures brought those anions together, or moved one towards the empty site. The most promising new structures, if any, were also relaxed in r²SCAN, and count where it finds them clearly lower. A still lower one isn't ruled out. That near the valence-band top, and at so high a charge, (+3/+2) may not lie in the gap at all, given the error of the correction for the cell's size."], "on_the_method": {"known_error": "This sort of defect wasn't checked systematically, but donors' levels deeper than 0.1 eV were 0.4 eV from measured ones on average, and anion vacancies' 0.6 eV; formation energies were 0.5 eV off for Schottky and Frenkel pairs, nearly all in halides, and a like calculation of neutral oxygen vacancies was 0.8 eV off."}}, "run_times": {"this_property": ["Our DFT code, r²SCAN single point (16 atoms, 72 k-points): 13 s on 4 vCPUs (Intel Xeon).", "Our DFT code, HSE06 single point with band energies (16 atoms, 36 k-points, bands at 1 k-point): 20 s on 16 vCPUs (Intel Xeon).", "Our DFT code, r²SCAN single point with band energies (16 atoms, 180 k-points, bands at 4 k-points): 17 s on 4 vCPUs (Intel Xeon).", "Our DFT code, r²SCAN DFPT Γ-point phonons, permittivity and Born charges with their ground state (16 atoms, 72 k-points, further k-points of its own for the field's response): 23 s on 16 vCPUs (AMD EPYC).", "pydefect, finite-size charge corrections, 47 runs: 2 to 3 s each on 4 vCPUs, summing to 1.8 min.", "Its runs, timed or not, include those on the perfect crystal, and any on an element, but not those behind its hull of competing phases."]}}